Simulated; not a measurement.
{"reaction": "Ni(MeCp)2 → Ni(MeCp) + MeCp", "what": "Loss of MeCp from bis(methylcyclopentadienyl)nickel as a radical, in the gas", "ligands": {"MeCp": "methylcyclopentadienyl"}, "about": "Each species is calculated as one uncharged molecule in vacuum, in its lowest form found, whatever its form in a real solid, liquid or vapour. Molecules are chosen to fill series, and some have never been made.", "series": ["Loss of MeCp from M(MeCp)2 as a radical, in the gas", "Loss of X from NiX2 as a radical, in the gas"], "method": {"program": "The DFT code, in Gaussian basis sets, with all electrons and scalar relativity (X2C).", "structures": "Shapes, conformers and spins were searched with the learned potential OrbMol-v2. The lowest few of each spin were then relaxed in PBE0-D3(BJ), which also gave the harmonic vibrations. That used x2c-TZVPPall on C and H, and the energies' basis on other atoms.", "energies": "Single points on those structures, each with a search for lower electronic states, in x2c-TZVPPall (quadruple zeta from K on) with added diffuse functions, and with no counterpoise correction. Open shells are unrestricted, and so is a singlet where that lowers it. Each species has the spin that is lowest in ωB97M-V, which is the main method. ωB97M(2) is a double hybrid. Its second-order term can fail badly for a partly filled d shell, above all in the first row.", "CCSD(T)": "On restricted Hartree–Fock orbitals, in x2c-TZVPPall, plus MP2's change on going to x2c-QZVPPall with added diffuse functions. Hf to Hg instead have cc-pwCVTZ-PP and cc-pwCVQZ-PP, with core potentials. The valence is correlated, with any shells just under it, and the rest is frozen. It isn't extrapolated to a complete basis.", "thermal_terms": "An ideal gas at 1 bar, of rigid rotors with PBE0-D3(BJ)'s unscaled harmonic vibrations. The entropy of modes under about 100 cm⁻¹ is damped by Grimme's formula. Only one conformer counts, so entropies and free energies of floppy molecules are rough. All the methods share these terms, and the spin–orbit shift.", "charges_and_bond_orders": "Intrinsic charges and spin populations come from the DFT code's own form of intrinsic atomic orbitals, and bond orders are Wiberg–Mayer indices in similar orbitals.", "spin_orbit_coupling": "Only degenerate radicals' first-order lowering is counted, from their PBE0 orbitals, or for a free atom from the DFT code's built-in PBE atom."}, "check_against_measurements": "This reaction counts as unchecked, as the check had too few cases like it. On 30 measured transition metals' bond enthalpies (nearly all to F, Cl or methyl, and none of them to Zr or Hf), ωB97M-V is off by a mean of 18 kJ/mol (4.8%), and passes the marks that were set beforehand.", "check_of_the_search": "Of 139 random reactions that were searched again, with 2.5 times the effort and other random starts, 0 of 263 species and 2 of 32 saddles came out over 4 kJ/mol lower. The largest fall in a barrier was 41 kJ/mol (13%). The reaction enthalpies moved by a mean of 0.1 kJ/mol (0.04%). That leaves out 1 whose repeat hadn't ended.", "doubts": ["Some of these results are doubtful; see the notes after them."], "products_less_reactants": {"enthalpy_at_298_K_kJ_per_mol": {"ωB97M-V": 333.0, "PBE0-D3(BJ)": 340.4, "r²SCAN-D4": 368.6, "ωB97M(2)": 366.2, "CCSD(T)": 374.5}, "agreement": "The 5 values agree on its sign. They span 41 kJ/mol, or 12% of ωB97M-V's.", "its_parts_kJ_per_mol": {"ωB97M-V electronic energy": 345.8, "spin–orbit shift": 0.0, "PBE0-D3(BJ) zero-point energy": -14.2, "heating to 298 K": 1.4}, "PBE0-D3(BJ)_entropy_at_298_K_J_per_mol_K": 193, "ωB97M-V_Gibbs_energy_at_1_bar_kJ_per_mol": {"298 K": 276, "500 K": 235, "700 K": 195}, "D3(BJ)_dispersion's_part_of_PBE0's_value_kJ_per_mol": 18.5}, "the_broken_bond_in_PBE0-D3(BJ)": {"ligand": "MeCp", "binds": "by 5 of its 5 possible donor atoms", "distances_Å": {"Ni–C": [2.175, 2.175, 2.178, 2.178, 2.187]}, "sum_of_those_bonds'_orders": 0.89, "ligand's_intrinsic_charge_e": -0.58, "ligand's_Bader_charge_e": -0.42, "electronic_energy_to_part_the_unrelaxed_fragments_kJ_per_mol": 380, "their_relaxation_afterwards_kJ_per_mol": {"the rest": -6, "the ligand": -19}}, "repeat_with_ωB97M-V's_structures": {"reaction": {"enthalpy_at_298_K_kJ_per_mol": {"ωB97M-V": 332.3, "PBE0-D3(BJ)": 339.8, "r²SCAN-D4": 366.7, "ωB97M(2)": 363.0}, "change_from_the_first_kJ_per_mol": {"ωB97M-V electronic energy": 0.0, "zero-point energy": -1.2}}}, "ceilings_on_the_rate": {"method": "A rough ceiling, as no path was searched: the equilibrium constant, times the rate at which the two products would rejoin if every collision of hard spheres 5 Å across did so, and at most kT/h. A barrier to rejoining, a change of spin or the need to line up makes the real rate lower, perhaps by powers of ten. It's the forward rate alone, in the high-pressure limit, so a small molecule at a reactor's pressure can be far slower, and a surface far faster. The rates aren't checked against measurements, and an error of 10 kJ/mol changes one 8-fold at 300 °C. The methods share their entropies, whose error can be tenfold too, and isn't in the spread.", "200 °C": {"log10_of_the_rate_per_s": {"ωB97M-V": -16.8, "PBE0-D3(BJ)": -17.6, "r²SCAN-D4": -20.7, "ωB97M(2)": -20.5, "CCSD(T)": -21.4}, "spread_across_methods_in_powers_of_ten": 4.6, "in_ωB97M-V": {"set_by": "the products' parting", "ΔH_kJ_per_mol": 332, "log10_of_the_prefactor_of_exp(−ΔH/RT)_per_s": 19.8}}, "300 °C": {"log10_of_the_rate_per_s": {"ωB97M-V": -10.4, "PBE0-D3(BJ)": -11.1, "r²SCAN-D4": -13.6, "ωB97M(2)": -13.4, "CCSD(T)": -14.2}, "spread_across_methods_in_powers_of_ten": 3.8, "in_ωB97M-V": {"set_by": "the products' parting", "ΔH_kJ_per_mol": 331, "log10_of_the_prefactor_of_exp(−ΔH/RT)_per_s": 19.8}}, "400 °C": {"log10_of_the_rate_per_s": {"ωB97M-V": -5.9, "PBE0-D3(BJ)": -6.4, "r²SCAN-D4": -8.6, "ωB97M(2)": -8.4, "CCSD(T)": -9.1}, "spread_across_methods_in_powers_of_ten": 3.2, "in_ωB97M-V": {"set_by": "the products' parting", "ΔH_kJ_per_mol": 330, "log10_of_the_prefactor_of_exp(−ΔH/RT)_per_s": 19.7}}}, "species": [{"species": "Ni(MeCp)2", "name": "bis(methylcyclopentadienyl)nickel", "formula": "C12H14Ni", "spin": "triplet", "⟨S²⟩_in_ωB97M-V": 2.011, "spins_tried": ["singlet", "triplet"], "electronic_energies_of_other_low_spins_over_this_one_kJ_per_mol": {"broken-symmetry singlet (a mixture of spins, with ⟨S²⟩ = 1.01 in ωB97M-V)": {"ωB97M-V": 42.9, "PBE0-D3(BJ)": 38.9, "r²SCAN-D4": 33.4, "ωB97M(2)": 23.8}}, "starts_relaxed": {"by the learned potential": 66, "by DFT, until clearly higher": 6}, "in_PBE0-D3(BJ)": {"bonds_to_the_centre": [{"ligand": "MeCp", "count": 2, "binds": "by 5 of its 5 possible donor atoms", "distances_Å": {"Ni–C": [2.175, 2.175, 2.178, 2.178, 2.187]}, "sum_of_those_bonds'_orders": 0.89, "ligand's_intrinsic_charge_e": -0.58}], "angles_degrees": {"MeCp–Ni–MeCp": [178]}, "centre's_charge_e": {"intrinsic": 1.16, "Bader": 0.84}, "centre's_intrinsic_spin_population": 1.31, "dipole_moment_D": 0.48, "highest_filled_level_eV": -5.03, "orbital_gap_eV": 4.2, "zero_point_energy_kJ_per_mol": 584.2, "entropy_at_298_K_J_per_mol_K": 483, "strongest_harmonic_infrared_bands_[cm⁻¹,km/mol]": [[786, 101], [802, 64], [859, 34], [1049, 37], [3043, 74]], "atoms_Å": "Ni 0.000 0.000 0.000; C 1.971 0.168 0.906; C 1.936 -1.010 0.117; C 2.142 -2.405 0.599; C 1.692 -0.609 -1.222; C 1.586 0.804 -1.259; C 1.758 1.285 0.060; H 2.121 0.201 1.974; H 1.597 -3.123 -0.016; H 1.807 -2.523 1.630; H 3.200 -2.680 0.563; H 1.590 -1.275 -2.066; H 1.383 1.403 -2.133; H 1.712 2.318 0.370; C -1.614 -1.309 0.643; C -1.853 -0.925 -0.701; C -1.962 -1.835 -1.876; C -1.996 0.487 -0.713; C -1.853 0.967 0.613; C -1.616 -0.145 1.453; H -1.444 -2.319 0.984; H -1.350 -2.729 -1.744; H -1.641 -1.340 -2.793; H -2.995 -2.164 -2.024; H -2.170 1.090 -1.591; H -1.894 2.000 0.922; H -1.444 -0.113 2.518"}}, {"species": "Ni(MeCp)", "name": "(methylcyclopentadienyl)nickel", "formula": "C6H7Ni", "spin": "doublet", "⟨S²⟩_in_ωB97M-V": 0.755, "spins_tried": ["doublet", "quartet"], "electronic_energies_of_other_low_spins_over_this_one_kJ_per_mol": {"quartet": {"ωB97M-V": 56.4, "PBE0-D3(BJ)": 30.1, "r²SCAN-D4": 10.7, "ωB97M(2)": 62.3}}, "starts_relaxed": {"by the learned potential": 50, "by DFT, until clearly higher": 2}, "in_PBE0-D3(BJ)": {"bonds_to_the_centre": [{"ligand": "MeCp", "count": 1, "binds": "by 5 of its 5 possible donor atoms", "distances_Å": {"Ni–C": [2.127, 2.127, 2.135, 2.146, 2.147]}, "sum_of_those_bonds'_orders": 0.92, "ligand's_intrinsic_charge_e": -0.81}], "centre's_charge_e": {"intrinsic": 0.81, "Bader": 0.53}, "centre's_intrinsic_spin_population": 0.88, "dipole_moment_D": 2.25, "highest_filled_level_eV": -4.89, "orbital_gap_eV": 2.83, "zero_point_energy_kJ_per_mol": 288.9, "entropy_at_298_K_J_per_mol_K": 355, "strongest_harmonic_infrared_bands_[cm⁻¹,km/mol]": [[803, 81], [827, 35], [1034, 20], [3039, 44], [3126, 17]], "atoms_Å": "Ni 0.000 0.000 0.000; C -0.885 -0.422 -1.909; C 0.213 0.476 -2.070; C 0.162 1.811 -2.738; C 1.393 -0.193 -1.623; C 1.017 -1.477 -1.145; C -0.393 -1.619 -1.322; H -1.904 -0.229 -2.210; H 0.942 2.476 -2.364; H -0.801 2.300 -2.583; H 0.307 1.713 -3.818; H 2.395 0.205 -1.671; H 1.683 -2.230 -0.751; H -0.973 -2.498 -1.086"}}, {"species": "MeCp", "name": "methylcyclopentadienyl radical", "formula": "C6H7", "smiles": "CC1=CC=C[CH]1", "spin": "doublet", "⟨S²⟩_in_ωB97M-V": 0.765}], "notes_on_the_results": {"doubts": ["ωB97M-V's reaction energy is 41 kJ/mol below CCSD(T)'s 387 (both electronic), so the main value is unsure."]}, "run_times": ["search over shapes, conformers and spins, with the learned potential OrbMol-v2, 3 runs (13 to 27 atoms): 31 to 372 s each on 4 vCPUs (AMD EPYC, Intel Xeon).", "PBE0-D3(BJ) relaxations and vibrations, in the DFT code (27 atoms): 1,938 s on 16 vCPUs (AMD EPYC).", "single points in four functionals, with PBE0's charges and bond orders, in the DFT code, 3 runs (27 atoms): 287 to 928 s each on 16 vCPUs (AMD EPYC, Intel Xeon).", "PBE0-D3(BJ) relaxations and vibrations, in the DFT code (14 atoms): 486 s on 8 vCPUs (AMD EPYC).", "single points in four functionals, with PBE0's charges and bond orders, in the DFT code, 3 runs (14 atoms): 289 to 498 s each on 8 vCPUs (AMD EPYC).", "PBE0-D3(BJ) relaxations and vibrations, in the DFT code (13 atoms): 57 s on 4 vCPUs (AMD EPYC).", "single points in four functionals, with PBE0's charges and bond orders, in the DFT code, 2 runs (13 atoms): 67 to 134 s each on 4 vCPUs (AMD EPYC, Intel Xeon).", "CCSD(T) in a triple-zeta basis, and MP2 in a quadruple-zeta one, in the DFT code (27 atoms): 208 s on one H200.", "CCSD(T) in a triple-zeta basis, and MP2 in a quadruple-zeta one, in the DFT code, in which at least one calculation stopped for want of memory (14 atoms): 983 s on 16 vCPUs (AMD EPYC).", "CCSD(T) in a triple-zeta basis, and MP2 in a quadruple-zeta one, in the DFT code (14 atoms): 1,305 s on 32 vCPUs (AMD EPYC).", "CCSD(T) in a triple-zeta basis, and MP2 in a quadruple-zeta one, in the DFT code (13 atoms): 118 s on 16 vCPUs (AMD EPYC).", "PBE0-D3(BJ) single points of the two unrelaxed fragments, in the DFT code (14 atoms): 37 s on 8 vCPUs (AMD EPYC).", "ωB97M-V relaxation and vibrations, in the DFT code (27 atoms): 2,389 s on 16 vCPUs (Intel Xeon).", "ωB97M-V relaxation and vibrations, in the DFT code, 2 runs (13 to 14 atoms): 97 to 453 s each on 8 vCPUs (AMD EPYC)."]}